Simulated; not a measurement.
{"formula": "Sr3BiO6", "space_group": "R-3", "property": "magnetic moments under pressure", "method": {"name": "r²SCAN, from cells of slightly less and more volume with the shape and atoms relaxed, at 0 K", "program": "dft", "known_error": "In our tests of r²SCAN on three strongly magnetic metals, the net moment's fall with pressure was within 12% of the measured one in two of them, but three times too small in YFe₂, and in 29 crystals whose d ln m/d ln V was 1 or more, another meta-GGA found no magnetic order in half, and typically differed by a factor of two in the rest."}, "notes": ["The values leave out spin–orbit coupling.", "The remaining notes are on the crystal's structure and ground state.", "Without a U, r²SCAN can turn an insulating oxide or halide with moments into a metal.", "r²SCAN can give a metal moments that are too large, or that the real one lacks, and can choose the wrong order."], "structure": {"cell": {"a": 10.123, "c": 11.816}, "sites": [["Sr", "18f", 0.0376, 0.2681, 0.2083], ["Bi", "3a", 0, 0, 0], ["Bi", "3b", 0, 0, 0.5], ["O", "18f", 0.0258, 0.1767, 0.8915], ["O", "18f", 0.0284, 0.191, 0.4066]], "relaxed_in": "r²SCAN", "starting_structure": "a calculated one from the Alexandria database"}, "values": {"log_moment_slope_with_log_volume": 0.12, "hydrostatic_bulk_modulus_GPa": 84.2}, "ground_state": {"method": "r²SCAN", "program": "dft", "energy_above_hull_meV_per_atom": 91, "magnetic_order": "ferromagnetic"}, "notes_on_the_results": {"notes": ["With 2% less and more volume (steps of 0.02 in ln V), and the shape and atoms relaxed, in the same magnetic order, the pressure changes by +1.76 and −1.61 GPa, which is a bulk modulus of 84.2 GPa. Each 1% of volume changes a by 0.29% and c by 0.41%.", "The integral of the spin density's size, which is 0.11 μB per atom, changes by −0.24% when squeezed and by +0.24% when stretched, so d ln m/d ln V is 0.12. The net moment doesn't change."]}, "run_times": {"this_property": ["r²SCAN relaxation in a fixed cell, 5 runs (20 atoms, 250 k-points, spin-polarised): from 29 s (3 steps) to 50 s (4 steps) on 16 vCPUs (AMD EPYC), summing to 3.1 min."]}}